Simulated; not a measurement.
{"fragment": "tailed-C7", "formula": "C7", "abbreviations": {"tailed-C7": "a ring of six bare carbon atoms with a seventh on it, C7"}, "face": "Mo(110)", "about": "Part of a survey of atoms and small clusters of C, B, Si and P, some with N or O, which a precursor or co-reactant might leave in the thermal atomic layer deposition of Mo on itself. The slab was cut from the crystal at rev-vdW-DF2's lattice (a = 3.149 Å), and is 6.7 Å thick, with its lowest 50% of atoms held. In rev-vdW-DF2's tests of this slab with Cl, CO and an adatom, a finer k-mesh than the energies' moved an energy of adsorption by up to 0.03 eV (1.5%), a wider cell (where the site was the same) by 0.02 eV (0.8%), and more held layers by 0.02 eV (0.9%), where the percentages are of those energies' mean size. ", "method": "Plane-wave PAW DFT. rev-vdW-DF2 made the structures and vibrations, from starts that learned potentials proposed, and r²SCAN+rVV10, optB88-vdW and RPBE are single points on those structures. optB88-vdW is close kin to rev-vdW-DF2, so their agreement shows little, and RPBE has no dispersion, so it binds large fragments too weakly. A star marks what is adsorbed. Each fragment is alone in its cell on a clean face, where a film that grows is crowded and rough. Energies are electronic, with no zero-point energy unless they say so. The slab is Mo64, with its lowest 32 atoms held, in a cell of 1.12 nm² by 22.5 Å, with a dipole correction. Its k-mesh is 2×2 shifted for structures and 3×3 for energies, which are extrapolated from a Gaussian smearing of 0.2 eV. Each energy had a search for lower electronic states. rev-vdW-DF2's also tested for a magnet, and the other methods have spin only where it found one. Free molecules and solids were relaxed in rev-vdW-DF2 too, in cells and meshes of their own, and each method has one cutoff for them and the slab. Atoms count as bonded within 1.22 times the sum of their covalent radii plus 0.1 Å, and hollows of different stacking aren't told apart. Wavenumbers are with the slab held still, so by the reduced mass the stretch of a bond to one of its atoms is too low, by up to about half where that atom is much the lighter.", "search": "The learned potential PET-MAD relaxed 112 starts, which were made by docking it at random sites. It then tried 96 changes to the lowest. Another learned potential relaxed 144 more starts. DFT relaxed 2 of the proposed structures.", "known_errors": ["Against 9 binding energies of H, O and small molecules on Ru, Rh and Ir, derived from measurements, the mean absolute error was 0.33 eV (29% of the mean size) in rev-vdW-DF2, 0.49 (43%) in r²SCAN+rVV10, 0.33 (29%) in optB88-vdW and 0.29 (25%) in RPBE. In rev-vdW-DF2, all of them were too strong. RPBE's error is mostly that of NH₃ and two alkanes, which it binds too weakly or not at all. In rev-vdW-DF2, 7 differences between them of over 0.2 eV (0.61 on average) were 25% off, and 100% had the right sign. So rev-vdW-DF2 missed our pass mark (0.2 eV and 25%, with differences under 50% off and 85% right in sign). Trends between faces are barely tested. No measured case had a halogen, a precursor or a large ligand, or was on Mo or a compound.", "No measured case had B, Si, P, a bare cluster or a C–C scission, and the error in an energy of formation grows with each atom.", "A random 75 early fragments were searched again, about three times as hard and from another seed. In rev-vdW-DF2 that found a state over 0.1 eV lower (3% of a mean formation energy) in 6 of them, by at most 0.8 eV. The larger ones among them had had about 50 to 65 starts on PET-MAD, where later ones have 112."], "first_starts_that_became_something_else_on_PET-MAD": {"cyclo[CCCCCCC]*": 8, "CCC(C)CCC*": 1}, "formation_energy_eV": {"reaction": "7 CH4(g) → tailed-C7* + 14 H2(g)", "rev-vdW-DF2": 8.64, "r²SCAN+rVV10": 9.6, "optB88-vdW": 9.0, "RPBE": 10.91, "range": "2.27 eV, 24% of their mean size (0.96 eV without RPBE)", "signs": "agree"}, "formation_energy_per_atom_eV": {"rev-vdW-DF2": 1.23, "r²SCAN+rVV10": 1.37, "optB88-vdW": 1.29, "RPBE": 1.56}, "in_rev-vdW-DF2": {"bonded": "C to 3 Mo (×7)", "bonds_to_the_slab_Å": {"C1–Mo(s)": [2.03, 2.2, 2.2], "C2–Mo(s)": [2.36, 2.54, 2.54], "C3–Mo(s)": [2.22, 2.24, 2.4], "C4–Mo(s)": [2.19, 2.19, 2.36], "C5–Mo(s)": [2.2, 2.28, 2.28], "C6–Mo(s)": [2.19, 2.19, 2.36], "C7–Mo(s)": [2.22, 2.24, 2.4]}, "own_bonds_Å": {"C1–C2": 1.45, "C2–C3": 1.5, "C3–C4": 1.44, "C4–C5": 1.46, "C5–C6": 1.46, "C2–C7": 1.5, "C6–C7": 1.44}, "bader_charge_e": -3.32, "bader_charges_e": {"C1": -0.81, "C2": -0.06, "C3": -0.49, "C4": -0.49, "C5": -0.48, "C6": -0.49, "C7": -0.48}, "work_function_eV": {"clean": 4.84, "with_it": 4.95}, "d_band_centre_of_the_bonded_atoms_when_clean_eV": -0.21, "largest_move_of_a_slab_atom_Å": 0.19, "wavenumbers_cm-1": "230 250 308 414 439 451 456 476 527 544 581 604 619 790 824 891 919 989 1110 1142 1144", "poses_and_their_eV_above_it_on_the_structures_mesh": [["C to 3 Mo (×7)", 0.0], ["C to 3 Mo (×7)", 0.74]], "structure_Å": "C1 0.00 0.00 1.37; C2 -1.14 0.81 1.77; C3 -2.50 0.20 1.58; C4 -3.66 1.04 1.52; C5 -3.54 2.50 1.52; C6 -2.20 3.11 1.52; C7 -1.02 2.29 1.58; Mo(s) -1.43 -1.04 0.05; Mo(s) 0.51 1.69 0.05; Mo(s) 1.32 -0.94 0.14; Mo(s) -2.32 1.64 -0.10; Mo(s) -4.11 -0.80 0.12; Mo(s) -5.18 1.76 0.12; Mo(s) -3.39 4.30 0.12; Mo(s) -0.61 4.15 0.12"}, "run_times": ["a search for a fragment's poses with the learned potential PET-MAD (71 atoms): 428 s on 16 vCPUs (Intel Xeon).", "relaxations with a learned potential, and not DFT (71 atoms): 15 s on one shared H100.", "rev-vdW-DF2 relaxation of a slab, 3 runs (64 to 71 atoms): 29 to 333 s each on 16 vCPUs (AMD EPYC, Intel Xeon).", "rev-vdW-DF2 single point on a slab, with a search for lower electronic states, 3 runs (64 to 71 atoms): 19 to 247 s each on 16 vCPUs (AMD EPYC).", "r²SCAN+rVV10 single point on a slab, with a search for lower electronic states, 2 runs (64 to 71 atoms): 123 to 479 s each on 16 vCPUs (AMD EPYC, Intel Xeon).", "optB88-vdW single point on a slab, with a search for lower electronic states, 2 runs (64 to 71 atoms): 37 to 44 s each on 16 vCPUs (AMD EPYC).", "RPBE single point on a slab, with a search for lower electronic states, 2 runs (64 to 71 atoms): 32 to 40 s each on 16 vCPUs (AMD EPYC).", "rev-vdW-DF2 force constants of an adsorbate by finite differences in the DFT code, 2 runs (71 atoms): 367 to 780 s each on 16 vCPUs (AMD EPYC, Intel Xeon)."]}